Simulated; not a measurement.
{"formula": "BaLaAuSe3", "space_group": "Cmcm", "property": "phonon spectrum", "method": {"name": "harmonic phonons by finite displacements in r²SCAN+rVV10", "program": "The DFT code for the forces and phonopy 4.13 for the interpolation, with our own scripts for the force constants and sums", "known_error": "In our tests of r²SCAN on insulators without moments, the highest optical frequency at Γ, without any longitudinal shift, was typically 1.3% from the measured one (91 crystals) and the entropy at 298 K 1.2% (62), with nine in ten within about 6 and 4%, but one soft polar mode was 30% too low."}, "notes": ["The force constants are from frozen waves at 6 distinct wavevectors, on a superlattice that is at least 8 Å across.", "The LO–TO splitting is from Born charges and ε∞ found by perturbation theory with r²SCAN.", "The optical frequencies at Γ are without the shift of the longitudinal modes.", "The sums over the modes are given whether or not the crystal survives to each temperature, and leave out anharmonicity and thermal expansion.", "An instability between the calculated wavevectors could be missed, as could a weak one to a uniform strain.", "The Debye temperature is that of a Debye spectrum with the same mean frequency, and can lie far from the usual one, which rests on the sound waves.", "The dispersion's lines are in the reciprocal axes of the conventional cell, and run from Γ up to the wave that doubles the primitive cell. A point with * is interpolated, which is least sure for the lowest branches, and can make a real mode imaginary. At ζ = 0 the longitudinal modes have their shift for that direction. On a superlattice under 10 Å across, a low mode with * can be off by half or more, as one was in our test of HfVGe.", "Wavevectors q are in the reciprocal axes of the conventional cell. After ≡ comes the shortest equivalent one.", "The values leave out spin–orbit coupling.", "The remaining notes are on the crystal's structure and ground state.", "The gap in r²SCAN+rVV10 is typically 20 to 30% too narrow, by our tests."], "caution": "Some of these results are doubtful; see the notes after them.", "structure": {"cell": {"a": 4.333, "b": 14.15, "c": 11.041}, "sites": [["Ba", "4c", 0, 0.2496, 0.25], ["La", "4a", 0, 0, 0], ["Au", "4c", 0, 0.5336, 0.25], ["Se", "4c", 0, 0.9194, 0.25], ["Se", "8f", 0, 0.3569, 0.5598]], "relaxed_in": "r²SCAN+rVV10", "starting_structure": "a calculated one from the Open Quantum Materials Database"}, "values": {"has_imaginary_modes": null, "highest_frequency_cm-1": 198, "optical_frequencies_at_gamma_cm-1": [21, 22, 41, 42, 50, 53, 55, 58, 59, 64, 81, 81, 86, 99, 114, 116, 121, 121, 126, 129, 130, 132, 134, 137, 144, 155, 160, 161, 164, 166, 170, 173, 174], "highest_longitudinal_frequency_at_gamma_cm-1": 198, "frequencies_at_zone_boundary_cm-1": {"q = (1, 0, 0) ≡ (0, 1, 0)": [9, 17, 23, 35, 42, 44, 44, 45, 55, 57, 58, 58, 66, 70, 77, 89, 96, 113, 114, 122, 123, 126, 127, 130, 137, 138, 139, 147, 151, 156, 163, 166, 169, 173, 177, 188], "q = (0, 0, 1/2)": [19, 19, 21, 21, 34, 34, 40, 40, 50, 50, 70, 70, 75, 75, 89, 89, 95, 95, 118, 118, 125, 125, 133, 133, 134, 134, 144, 144, 156, 156, 164, 164, 170, 170, 191, 191], "q = (1, 0, 1/2) ≡ (0, 1, 1/2)": [21, 21, 33, 33, 42, 42, 47, 47, 49, 49, 68, 68, 68, 68, 80, 80, 104, 104, 114, 114, 122, 122, 134, 134, 138, 138, 141, 141, 145, 145, 166, 166, 181, 181, 182, 182], "q = (1/2, 1/2, 0)": [36, 39, 40, 42, 45, 45, 53, 54, 60, 68, 74, 75, 75, 85, 94, 101, 103, 115, 124, 125, 130, 132, 132, 135, 137, 149, 150, 156, 156, 159, 161, 164, 165, 166, 167, 169], "q = (1/2, 1/2, 1/2)": [38, 38, 40, 40, 46, 46, 54, 54, 69, 69, 74, 74, 84, 84, 93, 93, 109, 109, 121, 121, 131, 131, 135, 135, 142, 142, 152, 152, 156, 156, 166, 166, 167, 167, 169, 169]}, "dispersion_cm-1": {"(ζ, 0, 0)": {"ζ = 0": [0, 0, 0, 22, 23, 41, 42, 50, 53, 55, 58, 59, 64, 81, 81, 86, 99, 114, 116, 121, 121, 129, 130, 132, 133, 137, 144, 155, 160, 161, 164, 166, 170, 173, 174, 184], "ζ = 1/2*": [36, 38, 41, 41, 45, 45, 53, 54, 60, 69, 74, 75, 75, 87, 94, 94, 111, 115, 120, 127, 130, 131, 133, 135, 137, 149, 150, 155, 156, 159, 161, 163, 165, 167, 168, 169], "ζ = 1": [9, 17, 23, 35, 42, 44, 44, 45, 55, 57, 58, 58, 66, 70, 77, 89, 96, 113, 114, 122, 123, 126, 127, 130, 137, 138, 139, 147, 151, 156, 163, 166, 169, 173, 177, 188]}, "(0, ζ, 0)": {"ζ = 0": [0, 0, 0, 21, 22, 41, 42, 50, 53, 55, 58, 59, 64, 81, 81, 86, 110, 116, 120, 121, 121, 126, 129, 130, 132, 134, 137, 144, 160, 161, 162, 166, 170, 173, 173, 189], "ζ = 1/2*": [12, 17, 23, 30, 33, 37, 40, 48, 54, 55, 57, 59, 65, 73, 76, 91, 105, 115, 117, 122, 123, 124, 129, 129, 135, 137, 137, 147, 151, 161, 163, 169, 170, 173, 174, 188], "ζ = 1": [9, 17, 23, 35, 42, 44, 44, 45, 55, 57, 58, 58, 66, 70, 77, 89, 96, 113, 114, 122, 123, 126, 127, 130, 137, 138, 139, 147, 151, 156, 163, 166, 169, 173, 177, 188]}, "(0, 0, ζ)": {"ζ = 0": [0, 0, 0, 21, 22, 41, 44, 50, 53, 55, 58, 59, 64, 81, 81, 89, 99, 114, 116, 121, 121, 126, 130, 132, 134, 137, 144, 149, 155, 161, 162, 164, 170, 173, 174, 198], "ζ = 1/4*": [9, 13, 22, 24, 24, 34, 46, 47, 48, 52, 63, 65, 69, 79, 80, 91, 98, 107, 117, 119, 123, 126, 131, 133, 134, 136, 142, 151, 152, 160, 163, 165, 168, 172, 182, 196], "ζ = 1/2": [19, 19, 21, 21, 34, 34, 40, 40, 50, 50, 70, 70, 75, 75, 89, 89, 95, 95, 118, 118, 125, 125, 133, 133, 134, 134, 144, 144, 156, 156, 164, 164, 170, 170, 191, 191]}}, "density_of_states": {"bin_width_cm-1": 10, "percent_of_modes": [0, 1, 3, 7, 9, 6, 5, 6, 4, 5, 2, 6, 7, 8, 7, 7, 11, 4, 1, 0]}, "mean_frequency_cm-1": 105, "mean_frequency_by_element_cm-1": {"Ba": 79, "La": 110, "Au": 51, "Se": 131}, "debye_temperature_of_the_mean_frequency_K": 202, "widest_gap_cm-1": 0, "zero_point_energy_meV_per_atom": 19.6, "vibrational_free_energy_meV_per_atom": {"50 K": 18, "100 K": 10, "200 K": -20, "298 K": -62, "600 K": -235, "1000 K": -524}, "vibrational_entropy_J_per_K_mol_atoms": {"50 K": 9.0, "100 K": 20.7, "200 K": 36.1, "298 K": 45.6, "600 K": 62.8, "1000 K": 75.5}, "isochoric_heat_capacity_J_per_K_mol_atoms": {"50 K": 12.9, "100 K": 20.2, "200 K": 23.6, "298 K": 24.3, "600 K": 24.8, "1000 K": 24.9}, "isochoric_specific_heat_at_298_K_J_per_g_K": 0.205, "mean_on_site_force_constant_N_per_m": {"Ba": 58, "La": 114, "Au": 45, "Se": 86}, "rms_displacement_along_one_axis_at_298_K_Å": null, "rms_displacement_along_one_axis_at_0_K_Å": null, "rms_displacement_by_axis_at_298_K_Å": null}, "ground_state": {"method": "r²SCAN+rVV10", "program": "dft", "energy_above_hull_meV_per_atom": 9, "magnetic_order": "none"}, "notes_on_the_results": {"notes": ["The zone's boundary is listed only where a wave doubles the cell. The softest mode there has 36% of its kinetic energy on Ba, 32% on Se and 23% on La, and moves the atoms mostly along c. Ba moves furthest.", "The spectrum has no gap wider than 6 cm⁻¹.", "A mode at Γ or on the zone's boundary is too soft, beside the calculation's noise, to be sure of its frequency or that it's real, so the displacements are unsettled and may be far off, and the sums at 50 to 200 K are less sure than the rest."]}, "run_times": {"this_property": ["r²SCAN+rVV10 single point (12 atoms, 96 k-points): 28 s on 4 vCPUs (AMD EPYC).", "r²SCAN+rVV10 single point, 55 runs: from 17 s (12 atoms, 96 k-points) to 63 s (24 atoms, 48 k-points) on 16 vCPUs, summing to 33 min.", "r²SCAN DFPT permittivity and Born charges with their ground state (12 atoms, 81 k-points, further k-points of its own for the field's response): 73 s on 16 vCPUs (AMD EPYC).", "phonopy, phonon spectrum and thermal properties from given force constants (12 atoms): 4 s on 4 vCPUs (AMD EPYC).", "phonopy, phonon density of states from given force constants (12 atoms): 2 s on 4 vCPUs (AMD EPYC).", "phonopy, phonon dispersion from given force constants (12 atoms): 2 s on 4 vCPUs (AMD EPYC).", "Together these used 9.2 vCPU-hours."]}}